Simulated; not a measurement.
{"formula": "Ge3SiO8", "space_group": "P3_221", "property": "piezoelectric response", "method": {"name": "r²SCAN, from the Berry phases and stresses of strained cells, the Born charges and the vibrations at Γ, at 0 K", "program": "dft", "known_error": "In our tests of r²SCAN on three crystals like wurtzite, d₃₃ was 2 to 20% from the measured one, and a soft crystal's coefficients, or those whose electrons' and atoms' parts largely cancel, can be much further off."}, "notes": ["The coefficients are the independent ones of one domain, in Voigt's notation, with x along a and y in the plane of a and b. e is for a held strain, and d for a free crystal.", "The remaining notes are on the crystal's structure and ground state.", "The gap in r²SCAN is typically 20 to 30% too narrow, by our tests."], "structure": {"cell": {"a": 9.944, "c": 5.6}, "sites": [["Ge", "3a", 0.2703, 0, "2/3"], ["Ge", "6c", 0.2274, 0.73, 0.0142], ["Si", "3a", 0.7774, 0, "2/3"], ["O", "6c", 0.0523, 0.7101, 0.109], ["O", "6c", 0.0579, 0.1987, 0.0944], ["O", "6c", 0.1476, 0.4494, 0.4339], ["O", "6c", 0.1943, 0.5485, 0.9233]], "relaxed_in": "r²SCAN", "starting_structure": "an ordered model of a disordered alloy, made by putting other elements into a structure from the Materials Project or the Crystallography Open Database and relaxing it with the learned potential PET-OMat"}, "values": {"largest_longitudinal_e_C_per_m2": 0.23, "largest_longitudinal_d_pC_per_N": 5.0, "largest_shear_d_pC_per_N": 10.2, "size_of_hydrostatic_d_pC_per_N": 0.0, "largest_longitudinal_g_mV_m_per_N": 97.8, "largest_thickness_coupling_k2_percent": 1.7, "largest_shear_thickness_coupling_k2_percent": 5.2, "largest_clamped_film_e31f_C_per_m2": 0.38, "largest_harvesting_figure_GPa": 2.9, "e_C_per_m2": {"e11": -0.23, "e14": 0.15}, "d_pC_per_N": {"d11": -5.0, "d14": 3.0}, "elastic_constants_GPa": {"C11": 67.5, "C12": 22.4, "C13": 25.1, "C33": 112, "C44": 39.9, "C14": -2.8}}, "ground_state": {"method": "r²SCAN", "program": "dft", "energy_above_hull_meV_per_atom": 51, "magnetic_order": "none"}, "notes_on_the_results": {"notes": ["The longitudinal e is largest in size along a, at −0.23 C/m². Of that, +0.19 comes from the electrons with the atoms held, and −0.42 from the atoms' shifts.", "A plate's most nearly longitudinal thickness vibration has a coupling k² of up to 1.7%, with the plate's normal along a. Along it, the static permittivity with the cell held is 5.5, and the stiffness against stretching is 67 GPa. A shear thickness vibration's k² is up to 5.2%, with the normal along (x, y, z) = (0.00, −0.98, 0.17). Its motion is along (x, y, z) = (1.00, 0.00, 0.00), with an e of 0.25 C/m² in size and a stiffness at zero field of 24.0 GPa. The static permittivity along that normal is 5.5.", "In a film that its substrate holds in the plane, the transverse coefficient e₃₁,f, which is the charge on its faces for a stretch in the plane, is up to 0.38 C/m² in size, with the film's normal along a. With that normal, e₃₁,f is +0.38 C/m² for a stretch along (x, y, z) = (0.00, 0.90, 0.43), against +0.02 for one across that. Of the +0.38, −0.30 comes from the electrons with the atoms held, and +0.68 from the atoms' shifts. The harvesting figure e₃₁,f²/ε is up to 2.9 GPa, with the normal along a, where the film's relative permittivity is 5.6.", "In size, the largest longitudinal d is 5.0 pC/N, along a. The largest voltage coefficient g of a plate with electrodes on its faces, which is d over the free crystal's permittivity, both along its normal, is 97.8 mV m/N, along a. The largest shear coefficient of any cut is 10.2 pC/N in size, with the field along (x, y, z) = (0.00, −0.99, 0.15), and the shear in a plane that contains the field. The crystal isn't polar, so an equal pressure on all sides gives no polarisation."]}, "run_times": {"this_property": ["r²SCAN DFPT Γ-point phonons, permittivity and Born charges with their ground state (36 atoms, 36 k-points, 36-point k-mesh for the density and further k-points of its own for the field's response): 3.3 min on 16 vCPUs (AMD EPYC).", "r²SCAN single point with Berry-phase polarisation (36 atoms, 45 k-points): 2.9 min on 4 vCPUs (AMD EPYC).", "r²SCAN single point with Berry-phase polarisation, 4 runs (36 atoms, 45 k-points): 73 to 97 s each on 16 vCPUs (AMD EPYC), summing to 5.8 min.", "Together these used 2.6 vCPU-hours."]}}